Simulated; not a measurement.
{"material": "Pnma Cr₃C(011) on P6₃/mmc NiSb(10-10)", "family": "joints between two conductors", "design": {"substrate": "NiSb", "film": "Cr3C", "fit": 1}, "method": "One abrupt interface between two stoichiometric slabs in vacuum, at 0 K, with the film strained to the substrate. Indices are on the axes of each space group's standard setting. Each crystal was relaxed beforehand in r²SCAN+rVV10 in VASP. The learned potential PET-MAD ranked its faces and endings, and with D3 chose the arrangement, and but for magnetic metals and some other magnets set the film's thinning and inner displacements and each slab's far face, which DFT holds as they are. r²SCAN+rVV10 in our DFT code (PAW, 480 eV, dipole correction) relaxed up to 6 Å on each side of the interface, and the same atoms of each slab alone, for up to three pairs of endings. The values are those of the pair with the highest work of separation less the cost of its two cuts, which is the potential's less what the bare slabs gain in DFT.", "check_against_measurements": {"summary": "The works were compared with published values for 30 pairs. The 6 pairs of solid elements, whose values rest on estimated surface energies, were 0.27 J/m² off (root mean square), but the 24 of a metal on a carbide, nitride or boride, mostly measured as liquid drops and then raised by 28% (the median by which the solid metals' calculated surface energies exceed their liquids' measured surface tensions), were 1.3 J/m² too high on average, and their differences hardly beat predicting none (1.15 against 1.26 J/m²). The work functions of 41 faces, nearly all of elements, were 0.31 eV off, and 0.11 eV too low on average. Works between other compounds, and the distance, are unchecked. About a fifth of the library was added after this comparison: most of its magnets, ordered alloys and semimetals, every crystal of over 24 atoms, and those with Pr, Nd or a noble gas.", "properties": {"work of separation": {"bar": "missed, with an error in a change of 1.18 J/m², against a bar of 0.45 and 1.44 for predicting no change", "least_change_taken_as_resolved": "1.45 J/m²"}, "contact potential": {"bar": "missed, with an error in a change of 0.41 eV, against a bar of 0.30 and 0.82 for predicting no change", "least_change_taken_as_resolved": "0.45 eV"}}}, "warnings": ["Nothing tests how far the two crystals would react in time, or whether this interface could be grown. Other faces, endings or oxygen contents can give very different values."], "substrate": {"formula": "NiSb", "space_group": "P6_3/mmc", "lattice_lengths_A": [3.915, 3.915, 5.102], "face": "(10-10)", "cells_in_the_ending": 1, "outer_planes_before_relaxing": "Sb, Ni₂ at 1.1 Å, Sb at 2.3 Å", "on_the_relaxed_bare_face": "each element's outermost atom lies at a depth of 0.0 Å for Sb and 1.2 Å for Ni", "bare_work_function_eV": 4.74}, "film": {"formula": "Cr3C", "space_group": "Pnma", "lattice_lengths_A": [5.187, 6.558, 4.47], "face": "(011)", "cells_in_the_ending": 1, "outer_planes_before_relaxing": "Cr₂C₂, Cr₂ at 0.7 Å, Cr₂ at 1.1 Å, Cr₂ at 1.8 Å", "on_the_relaxed_bare_face": "each element's outermost atom lies at a depth of 0.0 Å for Cr and 0.3 Å for C", "note": "The lattice lengths are the unstrained crystal's, and the bare levels the strained film's.", "bare_work_function_eV": 4.23}, "fit": "1 cell of Cr₃C(011) on 2 of NiSb(10-10), with [100] along [0001], in 39.9 Å² and 96 atoms; the film is strained by −1.4% and −1.7% in the plane and +1.8% along its normal", "values": {"work_of_separation_J_per_m2": 3.04, "shortest_distance_across_A": 2.48, "contact_potential_eV": -0.51}, "standard_errors": {}, "definitions": {"work_of_separation_J_per_m2": "The energy to part the interface into two relaxed slabs, with the film still strained.", "shortest_distance_across_A": "The shortest distance between an atom of the substrate and one of the film.", "contact_potential_eV": "The film's work function less the substrate's, on the bare faces that join."}, "search": ["the learned potential PET-MAD, with D3's dispersion, relaxed 32 placings of 2 pairs of endings, and has a work of separation of 3.04 J/m² for this one", "NiSb ends, before relaxing and in one cell of its face, in Sb, Ni₂ at 1.1 Å, Sb at 2.3 Å", "Cr₃C ends, before relaxing and in one cell of its face, in Cr₂C₂, Cr₂ at 0.7 Å, Cr₂ at 1.1 Å, Cr₂ at 1.8 Å"], "other_endings": ["in the same DFT with Cr₃C ending in Cr₂, Cr₂ at 0.4 Å, Cr₂C₂ at 1.0 Å, Cr₂C₂ at 2.0 Å, which ranks 0.40 J/m² behind: contact potential −0.04 eV and work of separation 2.92 J/m², with a bare work function of 4.70 eV for Cr₃C and Cr–Sb nearest across (its joined cell's furthest atom, of Cr, moved 0.56 Å)"], "bonding": "shortest distance across 2.48 Å (Cr–Ni, the film's atom first); contacts within 1.17 times their covalent radii and 0.7 Å of both atoms' shortest: Cr–Ni 15.0 per nm² at 2.48–2.97 Å, Cr–Sb 20.0 per nm² at 2.64–3.00 Å", "structure": {"cell_A": [[0.0, 5.102, 0.0], [-7.83, 0.0, 0.0], [0.0, 0.0, 40.96]], "symbols": "Sb Ni Ni Sb Sb Ni Ni Sb Sb Ni Ni Sb Sb Ni Ni Sb Sb Ni Ni Sb Sb Ni Ni Sb Sb Ni Ni Sb Sb Ni Ni Sb Cr Cr C C Cr Cr Cr Cr Cr Cr Cr Cr C C Cr Cr Cr Cr C C Cr Cr Cr Cr Cr Cr Cr Cr C C Cr Cr Cr Cr C C Cr Cr Cr Cr Cr Cr Cr Cr C C Cr Cr Cr Cr C C Cr Cr Cr Cr Cr Cr Cr Cr C C Cr Cr", "substrate_atoms": 32, "positions_from_the_learned_potential_A": [[-3.91, 1.27, 6.71], [-1.96, 0.03, 7.87], [-1.96, 2.52, 7.87], [-0.0, 3.83, 8.79], [-1.96, 1.28, 10.07], [-0.0, 5.09, 11.14], [-7.83, 2.56, 11.14], [-1.96, 3.83, 12.26], [-3.91, 1.28, 13.39], [-1.96, 5.1, 14.5], [-1.96, 2.55, 14.51], [-7.83, 3.86, 15.61], [-1.92, 1.29, 16.78], [-3.82, 5.04, 17.85], [-3.89, 2.47, 17.94], [-1.96, 3.7, 18.94], [-7.83, 1.27, 6.71], [-5.87, 0.03, 7.87], [-5.87, 2.52, 7.87], [-3.92, 3.83, 8.79], [-5.87, 1.28, 10.07], [-3.92, 5.09, 11.14], [-3.91, 2.56, 11.14], [-5.87, 3.83, 12.26], [-7.83, 1.28, 13.39], [-5.87, 0.0, 14.51], [-5.87, 2.55, 14.5], [-3.91, 3.8, 15.62], [-5.83, 1.26, 16.78], [-7.81, 0.08, 17.93], [-7.73, 2.61, 17.83], [-5.89, 3.95, 18.95], [-0.63, 3.36, 34.25], [-4.55, 4.34, 34.25], [-2.86, 3.34, 33.98], [-6.78, 4.37, 33.97], [-7.82, 0.92, 33.63], [-3.9, 1.69, 33.64], [-2.19, 5.01, 33.24], [-6.11, 2.7, 33.23], [-5.58, 0.14, 32.63], [-1.66, 2.48, 32.62], [-7.72, 4.21, 32.06], [-3.8, 3.5, 32.08], [-5.04, 1.9, 31.73], [-1.13, 0.71, 31.73], [-7.22, 1.66, 31.36], [-3.3, 0.94, 31.37], [-5.8, 3.49, 30.63], [-1.89, 4.22, 30.64], [-0.14, 3.23, 30.28], [-4.05, 4.47, 30.3], [-5.31, 0.94, 29.95], [-1.39, 1.66, 29.94], [-7.4, 4.97, 29.44], [-3.5, 2.73, 29.45], [-3.04, 0.19, 28.78], [-6.89, 2.42, 28.77], [-5.11, 4.24, 28.28], [-1.23, 3.5, 28.32], [-2.45, 1.93, 27.93], [-6.39, 0.67, 27.9], [-4.65, 1.67, 27.62], [-0.73, 0.94, 27.63], [-3.27, 3.47, 26.85], [-7.18, 4.2, 26.85], [-5.46, 3.21, 26.55], [-1.52, 4.47, 26.58], [-2.8, 0.9, 26.19], [-6.69, 1.64, 26.15], [-4.87, 4.96, 25.7], [-1.02, 2.72, 25.7], [-0.51, 0.17, 25.04], [-4.41, 2.41, 25.03], [-2.6, 4.21, 24.51], [-6.52, 3.47, 24.53], [-7.77, 1.91, 24.21], [-3.86, 0.67, 24.18], [-2.1, 1.64, 23.82], [-6.02, 0.94, 23.81], [-0.69, 3.5, 23.12], [-4.62, 4.18, 23.12], [-2.87, 3.25, 22.74], [-6.78, 4.42, 22.74], [-0.19, 0.9, 22.44], [-4.1, 1.68, 22.42], [-2.36, 5.0, 21.83], [-6.28, 2.68, 21.81], [-5.68, 0.14, 21.26], [-1.77, 2.44, 21.27], [-0.09, 4.22, 20.73], [-3.99, 3.47, 20.73], [-5.02, 1.8, 20.56], [-1.12, 0.77, 20.57], [-7.28, 1.6, 20.06], [-3.36, 0.97, 20.07]], "relaxed_positions_A": [[-3.91, 1.27, 6.71], [-1.96, 0.03, 7.87], [-1.96, 2.52, 7.87], [-0.0, 3.83, 8.79], [-1.96, 1.28, 10.07], [-0.0, 5.09, 11.14], [-7.83, 2.56, 11.14], [-1.96, 3.83, 12.26], [-3.91, 1.28, 13.39], [-1.96, 5.1, 14.52], [-1.95, 2.55, 14.53], [-7.83, 3.86, 15.64], [-1.93, 1.3, 16.8], [-3.84, 5.07, 17.87], [-3.93, 2.5, 17.94], [-1.98, 3.71, 18.98], [-7.83, 1.27, 6.71], [-5.87, 0.03, 7.87], [-5.87, 2.52, 7.87], [-3.92, 3.83, 8.79], [-5.87, 1.28, 10.07], [-3.92, 5.09, 11.14], [-3.91, 2.56, 11.14], [-5.87, 3.83, 12.26], [-7.83, 1.28, 13.39], [-5.87, -0.0, 14.53], [-5.87, 2.55, 14.52], [-3.91, 3.79, 15.65], [-5.84, 1.25, 16.8], [-7.84, 0.05, 17.93], [-7.75, 2.58, 17.86], [-5.91, 3.95, 18.98], [-0.55, 3.36, 34.3], [-4.47, 4.34, 34.3], [-2.78, 3.33, 34.03], [-6.7, 4.37, 34.02], [-7.74, 0.91, 33.68], [-3.82, 1.68, 33.69], [-2.11, 5.01, 33.29], [-6.03, 2.7, 33.28], [-5.5, 0.14, 32.68], [-1.57, 2.48, 32.67], [-7.63, 4.21, 32.11], [-3.72, 3.5, 32.13], [-4.96, 1.9, 31.78], [-1.05, 0.71, 31.78], [-7.14, 1.66, 31.41], [-3.22, 0.94, 31.42], [-5.72, 3.49, 30.68], [-1.8, 4.22, 30.69], [-0.06, 3.23, 30.33], [-3.97, 4.47, 30.35], [-5.22, 0.93, 30.0], [-1.31, 1.66, 29.99], [-7.32, 4.97, 29.49], [-3.42, 2.73, 29.5], [-2.96, 0.18, 28.83], [-6.8, 2.42, 28.82], [-5.03, 4.24, 28.33], [-1.14, 3.5, 28.37], [-2.37, 1.93, 27.98], [-6.31, 0.67, 27.95], [-4.56, 1.66, 27.67], [-0.65, 0.93, 27.68], [-3.19, 3.47, 26.9], [-7.1, 4.2, 26.9], [-5.38, 3.2, 26.6], [-1.44, 4.47, 26.63], [-2.72, 0.89, 26.24], [-6.61, 1.64, 26.2], [-4.79, 4.96, 25.75], [-0.94, 2.72, 25.75], [-0.43, 0.15, 25.07], [-4.34, 2.42, 25.06], [-2.53, 4.23, 24.59], [-6.45, 3.45, 24.59], [-7.73, 1.92, 24.21], [-3.81, 0.65, 24.18], [-2.07, 1.66, 23.92], [-5.99, 0.91, 23.92], [-0.7, 3.47, 23.14], [-4.62, 4.2, 23.14], [-2.88, 3.23, 22.87], [-6.8, 4.43, 22.86], [-0.22, 0.88, 22.5], [-4.13, 1.69, 22.49], [-2.38, 5.02, 21.98], [-6.29, 2.65, 21.97], [-5.76, 0.11, 21.33], [-1.85, 2.46, 21.34], [-0.09, 4.24, 20.76], [-4.01, 3.43, 20.75], [-5.13, 1.82, 20.64], [-1.22, 0.75, 20.65], [-7.48, 1.7, 20.16], [-3.55, 0.87, 20.16]], "largest_force_eV_per_A": 0.018}, "run_times": ["structure search with the learned potential PET-MAD and D3 (96 atoms): 290 s on 16 vCPUs (AMD EPYC).", "r²SCAN+rVV10 relaxation of a slab in our DFT code, 5 runs (32 to 96 atoms): 45 to 534 s each on 16 vCPUs (AMD EPYC, Intel Xeon).", "r²SCAN+rVV10 single point of a slab in our DFT code, 5 runs (32 to 96 atoms): 22 to 385 s each on 16 vCPUs (AMD EPYC, Intel Xeon)."]}